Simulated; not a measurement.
{"formula": "FeSe2", "space_group": "Pnnm", "property": "sound speeds, the Debye temperature, and rough estimates of the thermal conductivity", "method": {"name": "Christoffel's equation for sound, starting from the crystal as relaxed in r²SCAN+D3", "program": "dft", "run_in": "r²SCAN+D3", "by_quantity": ["Debye temperature, longitudinal speed of sound, transverse speed of sound: r²SCAN+D3, from the elastic constants"], "in_general": "The elastic constants, from strained cells in the ground state's own method, give the speeds and the Debye temperature. Cahill's model gives the conductivity of a glass, and Slack's formula a rough one for the crystal, with no scattering calculated and the anharmonicity guessed from Poisson's ratio. In our test on 51 measured crystals, with r²SCAN's elastic constants, Slack's was typically off by a factor of 2.6, either way. The ground state's own program gives the stresses. Our own scripts fit the elastic constants to them, and apply the published formulas."}, "values": {"longitudinal_sound_speed_of_a_polycrystal_in_km/s": 6.09, "shear_sound_speed_of_a_polycrystal_in_km/s": 3.81, "Debye_mean_of_the_sound_speeds_in_km/s": 4.17, "highest_sound_speed_in_any_direction_in_km/s": 6.66, "lowest_sound_speed_in_any_direction_in_km/s": 3.33, "acoustic_impedance_of_a_polycrystal_in_MRayl": 44.5, "Debye_temperature_from_the_elastic_constants_in_K": 491, "least_lattice_thermal_conductivity_at_300_K_by_Cahill's_model_in_W/(m_K)": 1.03, "lattice_thermal_conductivity_at_300_K_by_Slack's_formula_in_W/(m_K)": 48.6}, "structure": {"cell": {"a": 4.758, "b": 5.731, "c": 3.564}, "sites": [["Fe", "2a", 0, 0, 0], ["Se", "4g", 0.2133, 0.3695, 0]], "relaxed_in": "r²SCAN+D3", "starting_structure": "a measured one from the Crystallography Open Database"}, "notes_on_the_results": {"notes": ["Sound, from the elastic constants by the DFT code's r²SCAN+D3: in a polycrystal 6.09 km/s lengthwise and 3.81 in shear, from a bulk modulus of 130 GPa, a shear modulus of 106 GPa and a density of 7.31 g/cm³. Its acoustic impedance is 44.5 MRayl.", "The three waves' speeds in km/s are 5.91, 4.10 and 3.96 along a; 6.66, 4.10 and 3.33 along b; 5.91, 3.96 and 3.33 along c. Over all directions they range from 3.33 to 6.66.", "Debye temperature: 491 K, from a mean speed of 4.17 km/s, which is over the single crystal's directions and weights the slowest waves most.", "Cahill's model gives 1.03 W/(m K) at 300 K for the conductivity that its lattice would have as a glass, which is roughly the least that it could have.", "Slack's formula gives 49 W/(m K) at 300 K, for 6 atoms in the primitive cell and a Grüneisen parameter of 1.21, which is only guessed from Poisson's ratio, 0.18. No scattering of phonons was calculated."]}, "run_times": {"this_calculation": ["r²SCAN+D3 relaxation in a fixed cell for the elastic constants, 6 runs (6 atoms, 480 k-points, 3 steps): 11 to 26 s each on 16 vCPUs, summing to 1.7 min."]}}